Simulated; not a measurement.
{"formula": "C11H14ClNOS", "space_group": "P2_1", "property": "electric field gradients and quadrupole couplings", "method": {"name": "r²SCAN+rVV10", "program": "dft", "known_error": "In our tests on 74 crystals, 83 quadrupole couplings of various elements lay typically 10% from the measured ones, and within 25% four times in five, though small ones can be far off."}, "notes": ["The gradients are for atoms at rest. Vzz is the tensor's principal value of largest size. A coupling is the size of eQVzz/h, for the isotope's tabulated quadrupole moment Q (Stone, IAEA, INDC(NDS)-0833, 2021). A site's number counts its element's sites in the structure's order.", "Our tests had no ²H, and no ¹⁴N in a molecule. Where water or a CH₃, NH₃ or NH₄ group turns, a measured coupling is an average, and can be far smaller.", "The remaining notes are on the crystal's structure and ground state.", "In a crystal of molecules, the gap in r²SCAN+rVV10 was typically 35 to 45% narrower than by G₀W₀ in our tests."], "structure": {"cell": {"a": 5.308, "b": 9.87, "c": 11.183, "beta": 101.49}, "sites": [["C", "2a", 0.0371, -0.02, 0.0736], ["C", "2a", 0.1493, 0.9229, 0.3993], ["C", "2a", 0.1629, 0.1814, 0.3976], ["C", "2a", 0.2045, 0.5, 0.0123], ["C", "2a", 0.3075, 0.0493, 0.391], ["C", "2a", 0.3399, 0.0367, 0.8205], ["C", "2a", 0.2985, 0.3979, 0.096], ["C", "2a", 0.3438, 0.6209, 0.014], ["C", "2a", 0.43, 0.1403, 0.9023], ["C", "2a", 0.4722, 0.9152, 0.8207], ["C", "2a", 0.4439, 0.547, 0.5135], ["H", "2a", -0.0254, 0.1799, 0.3371], ["H", "2a", 0.0342, 0.424, 0.6653], ["H", "2a", 0.1423, 0.8855, 0.0674], ["H", "2a", 0.1112, 0.9161, 0.4917], ["H", "2a", 0.1389, 0.1968, 0.4915], ["H", "2a", 0.2565, 0.8329, 0.3823], ["H", "2a", 0.1916, 0.3042, 0.0969], ["H", "2a", 0.2698, 0.2682, 0.3726], ["H", "2a", 0.2717, 0.6997, 0.9486], ["H", "2a", 0.3266, 0.2351, 0.8977], ["H", "2a", 0.3979, 0.8359, 0.7564], ["H", "2a", 0.3236, 0.635, 0.5215], ["H", "2a", 0.3334, 0.4554, 0.5211], ["H", "2a", 0.508, 0.0492, 0.5772], ["O", "2a", 0.5159, 0.9064, 0.2284], ["N", "2a", 0.1252, 0.0699, 0.154], ["S", "2a", 0.4163, 0.045, 0.2419], ["Cl", "2a", 0.0566, 0.0613, 0.7152]], "relaxed_in": "r²SCAN+rVV10", "starting_structure": "a measured one from the Crystallography Open Database"}, "values": {"sites": {"C1": {"Vzz_1e21_V_per_m2": 3.81, "asymmetry": 0.26}, "C2": {"Vzz_1e21_V_per_m2": 1.05, "asymmetry": 0.44}, "C3": {"Vzz_1e21_V_per_m2": 0.86, "asymmetry": 0.37}, "C4": {"Vzz_1e21_V_per_m2": 2.37, "asymmetry": 0.4}, "C5": {"Vzz_1e21_V_per_m2": 2.22, "asymmetry": 0.12}, "C6": {"Vzz_1e21_V_per_m2": -3.71, "asymmetry": 0.52}, "C7": {"Vzz_1e21_V_per_m2": 3.24, "asymmetry": 0.01}, "C8": {"Vzz_1e21_V_per_m2": 3.18, "asymmetry": 0.05}, "C9": {"Vzz_1e21_V_per_m2": 2.87, "asymmetry": 0.31}, "C10": {"Vzz_1e21_V_per_m2": 2.41, "asymmetry": 0.26}, "C11": {"Vzz_1e21_V_per_m2": 0.8, "asymmetry": 0.31}, "H1": {"Vzz_1e21_V_per_m2": 2.82, "asymmetry": 0.03, "isotope": "2H", "quadrupole_coupling_size_MHz": 0.195, "highest_NQR_line_MHz": 0.148}, "H2": {"Vzz_1e21_V_per_m2": 2.7, "asymmetry": 0.03, "isotope": "2H", "quadrupole_coupling_size_MHz": 0.186, "highest_NQR_line_MHz": 0.141}, "H3": {"Vzz_1e21_V_per_m2": 2.59, "asymmetry": 0.05, "isotope": "2H", "quadrupole_coupling_size_MHz": 0.179, "highest_NQR_line_MHz": 0.137}, "H4": {"Vzz_1e21_V_per_m2": 2.78, "asymmetry": 0.03, "isotope": "2H", "quadrupole_coupling_size_MHz": 0.192, "highest_NQR_line_MHz": 0.145}, "H5": {"Vzz_1e21_V_per_m2": 2.74, "asymmetry": 0.03, "isotope": "2H", "quadrupole_coupling_size_MHz": 0.19, "highest_NQR_line_MHz": 0.144}, "H6": {"Vzz_1e21_V_per_m2": 2.77, "asymmetry": 0.03, "isotope": "2H", "quadrupole_coupling_size_MHz": 0.191, "highest_NQR_line_MHz": 0.145}, "H7": {"Vzz_1e21_V_per_m2": 2.74, "asymmetry": 0.07, "isotope": "2H", "quadrupole_coupling_size_MHz": 0.189, "highest_NQR_line_MHz": 0.145}, "H8": {"Vzz_1e21_V_per_m2": 2.77, "asymmetry": 0.04, "isotope": "2H", "quadrupole_coupling_size_MHz": 0.191, "highest_NQR_line_MHz": 0.145}, "H9": {"Vzz_1e21_V_per_m2": 2.86, "asymmetry": 0.04, "isotope": "2H", "quadrupole_coupling_size_MHz": 0.198, "highest_NQR_line_MHz": 0.15}, "H10": {"Vzz_1e21_V_per_m2": 2.88, "asymmetry": 0.08, "isotope": "2H", "quadrupole_coupling_size_MHz": 0.199, "highest_NQR_line_MHz": 0.153}, "H11": {"Vzz_1e21_V_per_m2": 2.88, "asymmetry": 0.06, "isotope": "2H", "quadrupole_coupling_size_MHz": 0.199, "highest_NQR_line_MHz": 0.152}, "H12": {"Vzz_1e21_V_per_m2": 2.78, "asymmetry": 0.04, "isotope": "2H", "quadrupole_coupling_size_MHz": 0.192, "highest_NQR_line_MHz": 0.146}, "H13": {"Vzz_1e21_V_per_m2": 2.79, "asymmetry": 0.02, "isotope": "2H", "quadrupole_coupling_size_MHz": 0.193, "highest_NQR_line_MHz": 0.146}, "H14": {"Vzz_1e21_V_per_m2": 2.76, "asymmetry": 0.03, "isotope": "2H", "quadrupole_coupling_size_MHz": 0.191, "highest_NQR_line_MHz": 0.145}, "O": {"Vzz_1e21_V_per_m2": 13.5, "asymmetry": 0.37, "isotope": "17O", "quadrupole_coupling_size_MHz": 8.38, "highest_NQR_line_MHz": 2.45}, "N": {"Vzz_1e21_V_per_m2": -7.41, "asymmetry": 0.26, "isotope": "14N", "quadrupole_coupling_size_MHz": 3.66, "highest_NQR_line_MHz": 2.99}, "S": {"Vzz_1e21_V_per_m2": -18.0, "asymmetry": 0.55, "isotope": "33S", "quadrupole_coupling_size_MHz": 30.3, "highest_NQR_line_MHz": 15.9}, "Cl": {"Vzz_1e21_V_per_m2": 34.6, "asymmetry": 0.14, "Vzz_axis": "towards a neighbouring C", "isotope": "35Cl", "quadrupole_coupling_size_MHz": 68.4, "highest_NQR_line_MHz": 34.3}}}, "ground_state": {"method": "r²SCAN+rVV10", "program": "dft", "energy_above_hull_meV_per_atom": 220, "magnetic_order": "none"}, "notes_on_the_results": {"notes": ["Among the atoms of Cl, Vzz lies along 2 different directions.", "By Löwdin's projections, Cl's p orbital along the axis of Vzz holds 1.27 electrons, and the two across it 1.93 each on average. These counts move charge from anions to cations, so they compare only between sites with like neighbours, and to about 0.03 electron. In our tests such counts followed large changes of a gradient, but not always those of about 10%.", "The remaining notes are on the crystal's structure and ground state.", "Its volume ends 10% smaller than in the measured structure from which it began. The calculation leaves out thermal and zero-point expansion."]}, "run_times": {"this_property": ["r²SCAN+rVV10 single point with electric field gradients (58 atoms, 72 k-points): 29 s on 16 vCPUs (AMD EPYC).", "r²SCAN+rVV10 single point (58 atoms, 72 k-points): 34 s on 16 vCPUs (AMD EPYC).", "Together these used 17 vCPU-minutes."]}}